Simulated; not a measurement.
{"formula": "VBO3", "space_group": "R-3c", "property": "relaxed structure and ground state", "method": {"name": "RPBE", "program": "dft", "in_general": "The crystal is relaxed with density functional theory in a plane-wave PAW code, using RPBE, a GGA functional, with spin. DFT starts from a learned potential's guess (PET-MAD or PET-OMat) where that lies near the starting structure, and from the starting structure too where the guess goes far. A few collinear magnetic orders are tried wherever a moment survives, and the relaxation keeps the starting symmetry unless such an order lowers it. All this is at 0 K, for perfectly ordered crystals, without zero-point energy, spin–orbit coupling, a Hubbard U or long-range dispersion forces.", "caveats": ["The ground state's runs didn't search the filling of the open d or f shell, so a state of lower energy, perhaps with a gap, may have been missed."]}, "caution": "Some of these results are doubtful; see the notes after them.", "structure": {"cell": {"a": 4.672, "c": 14.884}, "sites": [["V", "6b", 0, 0, 0], ["B", "6a", 0, 0, 0.25], ["O", "18e", 0.2984, 0, 0.25]], "relaxed_in": "RPBE", "starting_structure": "a measured one from the Crystallography Open Database", "before_relaxation": {"space_group": "R-3c", "cell": {"a": 4.62, "c": 14.509}, "sites": [["V", "6b", 0, 0, 0], ["B", "6a", 0, 0, 0.25], ["O", "18e", 0.3003, 0, 0.25]]}}, "values": {"volume_Å3_per_atom": 9.38, "density_g_per_cm3": 3.89, "formation_energy_eV_per_atom": -2.151, "band_gap_eV": 0.0, "magnetic_order": "ferromagnetic", "net_spin_moment_μB_per_formula_unit": 2.0, "largest_atomic_spin_moment_μB": 1.62}, "measured": ["Measured at an unlisted temperature: a = 4.620 Å and c = 14.509 Å (Huppertz and Haberer, Zeitschrift für Naturforschung B 63, 713, 2008; COD 7209472). That crystal was made under high pressure. The relaxed volume is 4.9% larger. In the measured cell, the relaxed fractional coordinates put every atom within 0.01 Å of its measured place."], "notes_on_the_results": {"notes": ["Relaxed VBO₃: space group R-3c, 10 atoms in the primitive cell, 9.38 Å³ per atom, 3.89 g/cm³", "Neighbours: V has 6 O at 2.06 Å [VO₆ octahedron]. B has 3 O at 1.39 Å. O has 1 B at 1.39 Å and 2 V at 2.06 Å. The shortest V–V distance is 3.66 Å.", "Formation energy: −2.151 eV per atom, from bcc V (space group Im-3m), α-rhombohedral B (space group R-3m) and O₂ molecules.", "Magnetism: ferromagnetic, with a net moment of 2.00 μB per formula unit (μ₀M = 0.497 T). The moments within atomic spheres, whose radii are about 0.4 of each atom's shortest bond and so grow with it, are V 1.62 μB.", "This is the lowest state found from 12 collinear starts. On the structure relaxed from parallel spins, rougher runs with fewer k-points give the states these energies in meV per V, by the share of V–V pairs that are opposed: parallel, 0; 1/6 at 3.66 Å and 1/3 at 4.67 Å, +18.1; 1/3 at 3.66 Å and 2/3 at 4.67 Å, +31; half at 3.66 Å and 2/3 at 4.67 Å, +37; all at 3.66 Å and none at 4.67 Å, +73. With each relaxed and with the full k-points, the best other state of short period lies 29 meV per V higher. An order that turns over less often, as with two layers up and two down, or unevenly, as with one spin in four, lies closer to parallel spins, at +17.0 meV per V with the full k-points, but isn't counted as the best other state. The list leaves out further states, from +40 up.", "The V ions lie on a symmetry axis with their d level partly filled. Uniform strains that split it led to no clearly lower state, but no run started from a Jahn–Teller distortion that alternates from ion to ion. So RPBE could have missed a gap that needs such a distortion, or an order of the orbitals or charges.", "Band gap (RPBE): none, so it is a metal. The density of states at the Fermi level, averaged over about 0.1 eV, is 0.39 per eV per atom. Its spin polarisation is 100%, in favour of the majority spin. It is a half-metal: the minority spin has a gap of 3.97 eV, with the Fermi level 2.51 eV above the gap's lower edge."]}, "run_times": {"this_calculation": ["The learned potential PET-OMat, first guess at the structure, which DFT may not use (10 atoms): 8 s on 4 vCPUs (AMD EPYC).", "RPBE single point, 15 runs: from 4 s (10 atoms, 200 k-points, light settings) to 22 s (10 atoms, 11×11×11 k-mesh, spin-polarised) on 4 vCPUs, summing to 2.5 min.", "RPBE single point, 4 runs (spin-polarised): from 6 s (10 atoms, 1,600 k-points) to 64 s (40 atoms, 400 k-points) on 16 vCPUs (AMD EPYC), summing to 91 s.", "RPBE relaxation, 5 runs (spin-polarised): from 9 s (10 atoms, 400 k-points, 7 steps) to 28 s (40 atoms, 100 k-points, 6 steps) on 16 vCPUs, summing to 81 s.", "RPBE single point with band energies, 2 runs (10 atoms, 1,600 k-points, spin-polarised): 8 s (bands at 264 k-points) and 9 s (bands at 8 k-points) on 16 vCPUs.", "Together these used 61 vCPU-minutes."]}}